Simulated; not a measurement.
{"property": "adsorption energy", "adsorbate": "AlEt3", "adsorbate_name": "triethylaluminium", "adsorbate_formula": "C6H15Al", "surface": "bare W(110)", "series": ["Adsorption of compounds of Al on bare W(110), changing the ligands", "Adsorption of AlEt3 on the close-packed faces of bare metals, changing the metal", "Adsorption of AlEt3 on the metals, nitrides and oxides that meet in selective deposition, changing the surface"], "definition": "The energy of the slab with one adsorbate, less those of the relaxed clean slab and the free adsorbate, so that a negative one means binding. It has no zero-point, thermal or spin–orbit term.", "method": "Plane-wave PAW DFT, with a dipole correction and Gaussian smearing of 0.2 eV, extrapolated to none. r²SCAN+rVV10 relaxed the slabs at a cutoff of 570 eV with a Γ-centred 3×3 mesh. rev-vdW-DF2 and vdW-DF2 each relaxed the lowest structure and its references again, with no search of its own (so a looser form may be lower in it) and with the slab scaled to its own lattice, at 510 eV (570 for vdW-DF2). The free adsorbate is in a box, at Γ with 0.01 eV of smearing, relaxed from a conformer that the learned potential OrbMol chose. The DFT code's cutoffs are the middle of a smooth edge, and its single points have its search for lower electronic states. The slab's runs have no spin.", "slab": "The slab was cut from the bulk crystal, with 4 atomic layers. The lowest 2 are held at the bulk's places. Its cell has 64 W, and one adsorbate on one side, which is 0.88 per nm².", "search": "The learned potential PET-MAD with D3 and another learned potential proposed poses from 240 starts and 48 further moves. DFT took a few steps in 11 trials, and went on to relax 5. The search was for the whole molecule, and didn't look for its reactions, whose products may lie much lower. Starts were put in contact, so a barrier may lie between the gas and a structure here.", "known_errors": "Against 16 measured energies of NH₃ and small organic molecules on Cu, Ag, Au and Pt, r²SCAN+rVV10 failed our check. It missed them by 0.22 eV on average (31% of their mean), always binding too strongly, and changes between like cases by 0.22 eV (42%). The other methods' errors in the energies were 11% in rev-vdW-DF2, 34% in vdW-DF2 and 55% in RPBE (4 cases). None of those adsorbates had Al. Against the RPA on its own structures, on Cu, Ru, Mo and TiN, r²SCAN+rVV10 bound molecules more strongly by 0.42 eV on average (44%, in 38 cases), and atoms and radicals by 0.45 eV (12%, in 17). rev-vdW-DF2 did so by 21% and 13%. In 70 random cases, two searches that were at least as thorough as this one differed by over 0.05 eV in five (by up to 1.2 eV, or about 50%), and in a sixth only one of them found a minimum with the molecule whole. So a lower structure is missed in a few per cent or more. In 25 cases, 1.3 to 2 times the area moved the energy by 0.02 eV on average (1%), and 0.19 at most. On ten metallic faces two more held layers moved CO's and O's energies by 0.06 eV on average (2%), and by 0.13 at most.", "notes": ["The energies count from a single molecule, but its vapour can be largely dimers or larger clusters, from which it would bind less strongly."], "adsorption_energy_eV": {"r²SCAN+rVV10": -2.73, "rev-vdW-DF2": -2.3, "vdW-DF2": -1.08}, "agreement": "The 3 functionals agree on the sign. They span 1.65 eV, or 60% of r²SCAN+rVV10's value.", "lower_product_from_another_start": {"about": "So in r²SCAN+rVV10 the whole adsorbate is at best metastable. The barrier to this wasn't calculated and may be high, and other products may lie lower.", "binding": "It is split into C2H5Al (bonded to the surface's W) and 2 × C2H5 (bonded to the surface's W). Within the adsorbate 2 Al–C bonds opened.", "energy_from_the_same_zero_eV": {"r²SCAN+rVV10": -4.15, "rev-vdW-DF2": -3.52, "vdW-DF2": -1.53}}, "log10_of_the_desorption_rate_per_s": {"about": "Only an estimate, which takes the binding energy for the barrier. Its prefactor of 1e16 per second is assumed, and could be off by two or three powers of ten. Each 0.1 eV of error in the energy is about another, and r²SCAN+rVV10 mostly binds too strongly, so the true rate is probably higher, and may lie outside the range. A reaction may come first.", "150 °C": {"r²SCAN+rVV10": -17, "range_over_the_functionals": [-17, 3]}, "300 °C": {"r²SCAN+rVV10": -8, "range_over_the_functionals": [-8, 7]}}, "in_r²SCAN+rVV10": {"geometry": {"about": "A bond here is a distance within 0.4 Å of the sum of two covalent radii, or 0.3 Å with H.", "binding": "Its Al is bonded to 3 W of the surface; 3 of its C are each bonded to 1 W of the surface; 1 of its H is bonded to 1 W of the surface.", "bonds_to_the_surface": {"adsorbate Al (which had bonds to 3 C) to surface W": {"ang": [2.63, 2.69, 2.7], "bond_index_ICOBI": [0.3, 0.29, 0.29]}, "adsorbate C (which had bonds to 1 C, 2 H and 1 Al) to surface W": {"ang": [2.44, 2.65, 2.77], "bond_index_ICOBI": [0.37, 0.17, 0.14]}, "adsorbate H (which had bonds to 1 C) to surface W": {"ang": [2.15], "bond_index_ICOBI": [0.07]}}, "height_of_its_lowest_Al_over_the_outermost_W_ang": 2.12, "its_most_changed_bonds_free_and_adsorbed_ang": {"Al–C": [[1.963, 2.157], [1.963, 2.004], [1.963, 1.994]], "C–H": [[1.098, 1.131], [1.092, 1.116], [1.099, 1.123], [1.098, 1.121]], "C–C": [[1.534, 1.521], [1.534, 1.53], [1.534, 1.533]]}, "angles_free_and_adsorbed_deg": {"at its bonded Al": [[119.9, 120.0, 120.1], [108.7, 109.9, 119.2]]}, "largest_move_in_the_slab_but_for_H_ang": {"W": 0.09}, "shortest_distance_to_its_periodic_images_ang": 4.61}, "parts_of_the_energy_eV": {"straining_the_slab": 0.21, "straining_the_adsorbate": 1.24, "between_its_periodic_images_without_the_slab": -0.01, "joining_the_two_in_those_shapes": -4.17}, "rVV10's_term_within_the_whole_eV": -0.87, "bader_charges_e": {"net_on_the_adsorbate's_atoms": 0.04, "at_its_closest_bonds_before_and_after": {"adsorbate Al (which had bonds to 3 C)": [2.32, 2.25], "adsorbate H (which had bonds to 1 C)": [-0.03, -0.05], "adsorbate C (which had bonds to 1 C, 2 H and 1 Al)": [-0.7, -0.56], "surface W": [-0.06, -0.11]}}, "dipole_of_the_free_adsorbate_debye": 0.01, "work_function_clean_and_covered_eV": [4.99, 3.89], "d_band_centre_of_the_clean_site_from_the_fermi_level_eV": {"W": 0.0}, "other_relaxed_structures": [{"binding": "Its Al is bonded to 3 W of the surface; 3 of its H are each bonded to 1 W of the surface; 3 of its C are each bonded to 1 W of the surface.", "closest_bonds": ["adsorbate Al (which had bonds to 3 C) to surface W, 2.69 Å", "adsorbate Al (which had bonds to 3 C) to surface W, 2.73 Å"], "energy_from_the_same_zero_eV": -2.72}, {"binding": "Its Al is bonded to 3 W of the surface; 2 of its C are each bonded to 1 W of the surface; 1 of its H is bonded to 1 W of the surface.", "closest_bonds": ["adsorbate Al (which had bonds to 3 C) to surface W, 2.67 Å", "adsorbate Al (which had bonds to 3 C) to surface W, 2.71 Å"], "energy_from_the_same_zero_eV": -2.69}], "structure": {"about": "In Å, from the slab's nearest atom, with z along the outward normal.", "cell_ang": [[10.951, 0.0, 0.0], [-3.65, 10.325, 0.0], [0.0, 0.0, 28.0]], "adsorbate": ["Al -0.42 -1.70 2.05", "C -2.93 -1.63 3.56", "C -2.05 -2.59 2.75", "H -3.86 -2.10 3.89", "H -2.41 -1.26 4.45", "H -3.22 -0.76 2.96", "H -2.73 -3.12 2.03", "H -1.71 -3.44 3.36", "C 1.33 0.33 3.40", "C 0.01 0.17 2.64", "H 2.18 -0.05 2.82", "H 1.54 1.38 3.62", "H 1.32 -0.21 4.35", "H -0.86 0.43 3.26", "H -0.03 1.02 1.90", "C 1.24 -4.41 2.79", "C 1.31 -2.94 2.39", "H 0.23 -4.83 2.70", "H 1.92 -5.03 2.17", "H 1.60 -4.60 3.81", "H 2.35 -2.60 2.39", "H 0.96 -2.37 3.30"], "nearest_atoms_of_the_slab": ["W 0.00 0.00 0.00", "W 1.81 -5.23 -0.06", "W -1.88 -2.66 -0.01", "W 0.93 -2.65 0.00", "W -0.94 2.56 -0.10", "W 3.65 -2.62 -0.09", "W -4.61 -2.63 -0.10", "W 2.74 -0.03 -0.10", "W -0.95 -5.24 -0.12", "W 1.81 2.55 -0.10", "W -3.68 -5.22 -0.09", "W -2.77 -0.04 -0.10", "W 4.54 -5.20 -0.08", "W -5.49 -0.04 -0.07"]}}, "as_the_other_functionals_relaxed_it": {"rev-vdW-DF2": {"lattice_longer_by_percent": 0.3, "binding": "Its Al is bonded to 3 W of the surface; 2 of its C are each bonded to 1 W of the surface; 1 of its H is bonded to 1 W of the surface.", "bond_from_its_Al_to_W_ang": 2.65}, "vdW-DF2": {"lattice_longer_by_percent": 2.7, "binding": "Its Al is bonded to 3 W of the surface; 2 of its C are each bonded to 1 W of the surface.", "bond_from_its_Al_to_W_ang": 2.79}}, "orbital_levels_from_the_vacuum_eV": {"about": "An empty level within 1.2 eV of the vacuum is left out.", "r²SCAN+rVV10": {"free_adsorbate": {"highest_filled": -5.91}}}, "runs_below": "They are those on the slab with its adsorbate, and any that ran out of memory. The references' had like inputs, and are left out with their warnings. The first steps were stopped after six on purpose, which the DFT code can call a failure.", "run_times": ["relaxations with a learned potential, and not DFT (86 atoms): 33 s on one shared H100.", "search for poses with the learned potential PET-MAD-S 1.6.0 and D3 (86 atoms): 1,125 s on 16 vCPUs (AMD EPYC).", "r²SCAN+rVV10 first steps from several poses in the DFT code, 4 runs (86 atoms): 575 to 2,410 s each on 8 vCPUs (AMD EPYC).", "r²SCAN+rVV10 relaxation, 5 runs (86 atoms): 225 to 1,945 s each on 8 vCPUs (AMD EPYC, Intel Xeon).", "run in the DFT code that needed more memory, 2 runs: 329 to 773 s each on 8 vCPUs (AMD EPYC).", "r²SCAN+rVV10 single point (86 atoms): 796 s on 16 vCPUs (Intel Xeon).", "r²SCAN+rVV10 single point, 3 runs (86 atoms): 649 to 699 s each on 8 vCPUs (AMD EPYC).", "rev-vdW-DF2 relaxation, 2 runs (86 atoms): 659 to 664 s each on 8 vCPUs (AMD EPYC).", "rev-vdW-DF2 single point, 2 runs (86 atoms): 161 to 182 s each on 8 vCPUs (AMD EPYC).", "vdW-DF2 relaxation, 2 runs (86 atoms): 1,723 to 1,957 s each on 8 vCPUs (AMD EPYC).", "vdW-DF2 single point, 2 runs (86 atoms): 72 to 100 s each on 16 vCPUs (AMD EPYC)."]}